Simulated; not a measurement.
{"layers_of": "CH3", "formula": "CH3", "series": "Only the coverage changes.", "face": "W(110)", "about": "Part of a network of reactions for the thermal atomic layer deposition of W on itself. The slab was cut from the crystal at rev-vdW-DF2's lattice (a = 3.172 Å), and is 6.7 Å thick, with its lowest 50% of atoms held. In rev-vdW-DF2's tests of this slab with Cl, CO and an adatom, a finer k-mesh than the energies' moved an energy of adsorption by up to 0.04 eV (2.1%), a wider cell (where the site was the same) by 0.010 eV (0.5%), and more held layers by 0.02 eV (0.8%), where the percentages are of those energies' mean size.", "method": "Plane-wave PAW DFT in our DFT code. rev-vdW-DF2 made the structures and vibrations, from starts that learned potentials proposed, and r²SCAN+rVV10, optB88-vdW and RPBE are single points on those structures. optB88-vdW is close kin to rev-vdW-DF2, so their agreement shows little. RPBE has no dispersion, so it binds large fragments too weakly, to the slab and to each other. A star marks what is adsorbed. Energies are electronic, with no zero-point energy unless they say so. PET-MAD ran with D3 dispersion. The slab is W64, with its lowest 32 atoms held, in a cell of 1.14 nm² by 22.5 Å, with a dipole correction. Its k-mesh is 3×3 for structures and 3×3 for energies, which are extrapolated from a Gaussian smearing of 0.2 eV. Each energy had a search for lower electronic states. rev-vdW-DF2's also tested for a magnet, and the other methods have spin only where it found one. Each layer is the lowest that was found with every copy whole and touching the slab, and with no atom of the slab over about 1.8 Å from its site. It has to repeat with the cell, so an order that doesn't fit is missed. Copies may not come within bonding distance, of about 1.25 single bonds, except by metal, Si or B atoms, or as bare P. Nothing here tests a layer against breaking up, or against a compound of the film.", "known_errors": ["Against 9 binding energies of H, O and small molecules on Ru, Rh and Ir, derived from measurements, the mean absolute error was 0.33 eV (29% of the mean size) in rev-vdW-DF2, 0.49 (43%) in r²SCAN+rVV10, 0.33 (29%) in optB88-vdW and 0.29 (25%) in RPBE. In rev-vdW-DF2, all of them were too strong. RPBE's error is mostly that of NH₃ and two alkanes, which it binds too weakly or not at all. In rev-vdW-DF2, 7 differences between them of over 0.2 eV (0.61 on average) were 25% off, and 100% had the right sign. So rev-vdW-DF2 missed our pass mark (0.2 eV and 25%, with differences under 50% off and 85% right in sign). Trends between faces are barely tested. No measured case had a halogen, a precursor or a large ligand, or was on Mo or a compound.", "Against the 7 densest layers seen in vacuum on Ru and Rh, the mean absolute error was 0.10 of a layer (17% of the mean size) in rev-vdW-DF2, 0.14 (23%) in r²SCAN+rVV10, 0.10 (17%) in optB88-vdW and 0.08 (14%) in RPBE. Ours end where one more molecule binds by under 30 kT, partly at assumed temperatures, and Cl's and Br's were 56% and 31% too dense in rev-vdW-DF2, though slow sticking may limit the measured ones. Against 2 measured falls of binding with coverage on Ru, the mean absolute error was 0.18 eV (41% of the mean size) in rev-vdW-DF2, 0.15 (34%) in r²SCAN+rVV10, 0.18 (40%) in optB88-vdW and 0.07 (16%) in RPBE. So rev-vdW-DF2 met our pass mark (20% in the layers, and 0.2 eV and 50% in the falls). No measured case was of a large ligand, or on Mo or a compound.", "For 42 random fragments and faces, a search twice as long from another seed differed by 0.010 eV a copy on average over 216 counts (4% of their mean change with coverage), and 0.24 at worst, where no atom of the slab had moved by over 0.8 Å. Where one had, it was 0.037 eV a copy on average over 69 counts (11% of their mean change with coverage), and 0.23 at worst.", "In 54 random cases with no spin in the narrower cells, VASP's r²SCAN+rVV10 gave the changes in a copy's mean energy with coverage within 0.011 eV of this program's on average (2.4% of their mean size), and 0.05 eV at worst."], "search": "At each count the learned potential PET-MAD began 64 to 96 relaxations, of ordered and random arrangements and of changes to the lowest. Another learned potential also ranked the lowest, with short anneals. DFT relaxed up to 4 of each count, and a lower one may exist.", "reaction": "CH3(g) → CH3*", "how_to_read": "A further copy's energy is the mean for those added since the row before. Structures have z from the clean slab's highest atom, and leave out H. Distances between copies leave out H. Only the last listed copy vibrates, with everything else still, and it needn't be a typical one.", "clean_face_in_rev-vdW-DF2": {"sides_Å": [[10.99, 0.0], [-3.66, 10.36]], "repeats_of_its_smallest_cell": 16, "work_function_eV": 5.02, "highest_atoms_Å": "W 0.00 0.00 -2.17; W -0.92 2.59 -2.17; W -1.83 5.18 -2.17; W -2.75 7.77 -2.17; W 2.75 0.00 -2.17; W 1.83 2.59 -2.17; W 0.92 5.18 -2.17; W 0.00 7.77 -2.17; W 5.49 0.00 -2.17; W 4.58 2.59 -2.17; W 3.66 5.18 -2.17; W 2.75 7.77 -2.17; W 8.24 0.00 -2.17; W 7.32 2.59 -2.17; W 6.41 5.18 -2.17; W 5.49 7.77 -2.17; W 0.92 1.30 0.00; W 0.00 3.88 0.00; W -0.92 6.47 0.00; W -1.83 9.06 0.00; W 3.66 1.30 0.00; W 2.75 3.88 0.00; W 1.83 6.47 0.00; W 0.92 9.06 0.00; W 6.41 1.29 0.00; W 5.49 3.89 0.00; W 4.58 6.47 0.00; W 3.66 9.06 0.00; W 9.16 1.29 0.00; W 8.24 3.88 0.00; W 7.32 6.47 0.00; W 6.41 9.06 0.00"}, "layers": [{"copies": 1, "per_nm²": 0.9, "each_further_copy_eV": {"rev-vdW-DF2": -2.71, "r²SCAN+rVV10": -2.76, "optB88-vdW": -2.58, "RPBE": -2.09, "range": "0.67 eV, 26% of their mean size (0.18 eV without RPBE)", "signs": "agree"}, "in_rev-vdW-DF2": {"copies_by_their_bonds": {"C to 3 W": 1}, "bonds_to_the_slab_Å": {"C–W": "2.28 to 2.44"}, "mean_bader_charge_e": -0.52, "work_function_eV": 4.7, "largest_move_of_a_slab_atom_Å": 0.06, "the_last_copy's_wavenumbers_cm-1": "234 261 379 450 495 579 1219 1268 1288 2622 2638 2770", "structure_Å": "C 0.29 5.62 1.73"}}, {"copies": 4, "per_nm²": 3.5, "each_further_copy_eV": {"rev-vdW-DF2": -2.74, "r²SCAN+rVV10": -2.75, "optB88-vdW": -2.6, "RPBE": -2.09, "range": "0.66 eV, 26% of their mean size (0.15 eV without RPBE)", "signs": "agree"}, "mean_of_all_copies_eV": {"rev-vdW-DF2": -2.73, "r²SCAN+rVV10": -2.75, "optB88-vdW": -2.6, "RPBE": -2.09}, "in_rev-vdW-DF2": {"copies_by_their_bonds": {"C to 3 W": 4}, "bonds_to_the_slab_Å": {"C–W": "2.28 to 2.45"}, "to_the_nearest_other_copy_Å": "4.83", "mean_bader_charge_e": -0.55, "work_function_eV": 3.9, "largest_move_of_a_slab_atom_Å": 0.05, "the_last_copy's_wavenumbers_cm-1": "235 264 376 449 498 580 1213 1264 1280 2604 2633 2747", "structure_Å": "C -0.28 9.92 1.72; C 5.22 9.92 1.72; C 8.52 5.62 1.72; C 3.02 5.62 1.72"}}, {"copies": 6, "per_nm²": 5.3, "each_further_copy_eV": {"rev-vdW-DF2": -2.43, "r²SCAN+rVV10": -2.41, "optB88-vdW": -2.32, "RPBE": -1.74, "range": "0.69 eV, 31% of their mean size (0.11 eV without RPBE)", "signs": "agree"}, "mean_of_all_copies_eV": {"rev-vdW-DF2": -2.63, "r²SCAN+rVV10": -2.64, "optB88-vdW": -2.5, "RPBE": -1.97}, "in_rev-vdW-DF2": {"copies_by_their_bonds": {"C to 3 W": 6}, "bonds_to_the_slab_Å": {"C–W": "2.27 to 2.56"}, "to_the_nearest_other_copy_Å": "3.47 to 4.08", "mean_bader_charge_e": -0.56, "work_function_eV": 3.49, "largest_move_of_a_slab_atom_Å": 0.11, "the_last_copy's_wavenumbers_cm-1": "220 278 374 421 485 597 1197 1252 1319 2590 2737 2801", "structure_Å": "C 5.24 9.91 1.73; C -0.25 9.91 1.73; C 8.58 5.76 1.75; C 3.08 5.76 1.75; C 6.59 2.92 1.77; C 1.10 2.92 1.77"}}, {"copies": 8, "per_nm²": 7.0, "each_further_copy_eV": {"rev-vdW-DF2": -1.87, "r²SCAN+rVV10": -1.76, "optB88-vdW": -1.87, "RPBE": -1.24, "range": "0.63 eV, 37% of their mean size (0.11 eV without RPBE)", "signs": "agree"}, "mean_of_all_copies_eV": {"rev-vdW-DF2": -2.44, "r²SCAN+rVV10": -2.42, "optB88-vdW": -2.35, "RPBE": -1.79}, "in_rev-vdW-DF2": {"copies_by_their_bonds": {"C to 2 W; H to 1 W": 4, "C to 3 W; H to 1 W": 2, "C to 3 W": 2}, "bonds_to_the_slab_Å": {"C–W": "2.25 to 2.66", "H–W": "2.08 to 2.16"}, "to_the_nearest_other_copy_Å": "3.22 to 3.28", "mean_bader_charge_e": -0.51, "work_function_eV": 3.59, "largest_move_of_a_slab_atom_Å": 0.15, "the_last_copy_is_bonded": "C to 3 W", "the_last_copy's_wavenumbers_cm-1": "221 267 392 431 486 540 1195 1247 1324 2619 2714 2932", "structure_Å": "C 2.21 5.16 2.02; C -1.91 7.40 1.80; C 5.94 6.53 2.03; C 2.45 1.89 1.82; C 2.46 9.70 1.78; C 6.01 10.42 2.04; C 5.88 2.57 2.04; C 9.40 3.26 1.77"}}, {"copies": 10, "per_nm²": 8.8, "each_further_copy_eV": {"rev-vdW-DF2": -1.66, "r²SCAN+rVV10": -1.56, "optB88-vdW": -1.62, "RPBE": -0.83, "range": "0.83 eV, 59% of their mean size (0.10 eV without RPBE)", "signs": "agree"}, "mean_of_all_copies_eV": {"rev-vdW-DF2": -2.29, "r²SCAN+rVV10": -2.24, "optB88-vdW": -2.2, "RPBE": -1.6}, "in_rev-vdW-DF2": {"copies_by_their_bonds": {"C to 2 W; H to 1 W": 8, "C to 3 W; H to 1 W": 1, "C to 2 W": 1}, "bonds_to_the_slab_Å": {"C–W": "2.23 to 2.69", "H–W": "2.05 to 2.08"}, "to_the_nearest_other_copy_Å": "2.86 to 3.27", "mean_bader_charge_e": -0.48, "work_function_eV": 3.75, "largest_move_of_a_slab_atom_Å": 0.16, "the_last_copy_is_bonded": "C to 2 W; H to 1 W", "the_last_copy's_wavenumbers_cm-1": "214 269 304 403 651 710 1261 1282 1436 2584 2987 3033", "structure_Å": "C 6.83 7.81 2.01; C 3.14 2.55 1.99; C 7.69 1.39 1.99; C 0.43 6.51 1.99; C 6.85 4.55 1.85; C -0.49 9.64 1.87; C -1.29 3.97 1.95; C 2.35 9.22 1.95; C -0.04 1.11 2.09; C 3.29 6.21 2.02"}}, {"copies": 12, "per_nm²": 10.5, "each_further_copy_eV": {"rev-vdW-DF2": -0.91, "r²SCAN+rVV10": -0.79, "optB88-vdW": -0.82, "RPBE": -0.02, "range": "0.89 eV, 140% of their mean size (0.12 eV without RPBE)", "signs": "too near zero to tell"}, "mean_of_all_copies_eV": {"rev-vdW-DF2": -2.06, "r²SCAN+rVV10": -2.0, "optB88-vdW": -1.97, "RPBE": -1.34}, "in_rev-vdW-DF2": {"copies_by_their_bonds": {"C to 2 W; H to 1 W": 4, "C to 1 W": 4, "C to 3 W; H to 1 W (×2)": 4}, "bonds_to_the_slab_Å": {"C–W": "2.25 to 2.48", "H–W": "2.03 to 2.08"}, "to_the_nearest_other_copy_Å": "2.92 to 3.09", "mean_bader_charge_e": -0.47, "work_function_eV": 3.97, "largest_move_of_a_slab_atom_Å": 0.13, "the_last_copy_is_bonded": "C to 3 W; H to 1 W (×2)", "the_last_copy's_wavenumbers_cm-1": "289 378 452 480 647 798 1207 1385 1434 2510 2673 2975", "structure_Å": "C 3.21 6.09 1.95; C 8.71 6.10 1.95; C 0.01 4.06 2.35; C 3.67 9.23 2.35; C 5.05 0.92 1.95; C 6.15 7.47 1.70; C 2.48 2.29 1.70; C 10.54 0.92 1.95; C 5.50 4.06 2.35; C 7.98 2.29 1.70; C -1.82 9.24 2.35; C 0.65 7.47 1.70"}}, {"copies": 13, "per_nm²": 11.4, "each_further_copy_eV": {"rev-vdW-DF2": 0.73, "r²SCAN+rVV10": 0.88, "optB88-vdW": 0.8, "RPBE": 1.65, "range": "0.92 eV, 91% of their mean size (0.15 eV without RPBE)", "signs": "agree"}, "mean_of_all_copies_eV": {"rev-vdW-DF2": -1.84, "r²SCAN+rVV10": -1.78, "optB88-vdW": -1.76, "RPBE": -1.11}, "in_rev-vdW-DF2": {"copies_by_their_bonds": {"C to 1 W": 5, "C to 3 W; H to 1 W (×2)": 3, "C to 2 W; H to 1 W": 3, "C to 2 W": 1, "C to 3 W; H to 1 W": 1}, "bonds_to_the_slab_Å": {"C–W": "2.21 to 2.48", "H–W": "1.91 to 2.16"}, "to_the_nearest_other_copy_Å": "2.69 to 3.05", "mean_bader_charge_e": -0.46, "work_function_eV": 4.04, "largest_move_of_a_slab_atom_Å": 0.24, "the_last_copy_is_bonded": "C to 1 W", "the_last_copy's_wavenumbers_cm-1": "303 322 361 427 614 774 1193 1424 1452 3000 3039 3104", "structure_Å": "C 5.15 2.11 1.71; C 0.81 9.24 2.35; C 3.36 7.29 1.72; C 6.28 8.65 2.34; C 8.32 4.08 2.38; C 1.73 0.31 1.99; C 0.47 6.12 2.00; C 3.25 4.22 2.48; C 5.91 5.62 1.61; C -1.94 7.51 1.89; C 0.99 3.06 1.59; C 7.15 0.03 1.86; C 9.55 1.43 2.41"}}, {"copies": 14, "per_nm²": 12.3, "each_further_copy_eV": {"rev-vdW-DF2": -0.09, "r²SCAN+rVV10": 0.09, "optB88-vdW": 0.06, "RPBE": 0.67, "range": "0.76 eV, 334% of their mean size (0.18 eV without RPBE)", "signs": "differ"}, "mean_of_all_copies_eV": {"rev-vdW-DF2": -1.72, "r²SCAN+rVV10": -1.65, "optB88-vdW": -1.63, "RPBE": -0.98}, "in_rev-vdW-DF2": {"copies_by_their_bonds": {"C to 2 W; H to 1 W": 6, "C to 1 W": 4, "C to 3 W; H to 1 W (×2)": 4}, "bonds_to_the_slab_Å": {"C–W": "2.21 to 2.40", "H–W": "1.91 to 2.06"}, "to_the_nearest_other_copy_Å": "2.57 to 2.99", "mean_bader_charge_e": -0.45, "work_function_eV": 3.93, "largest_move_of_a_slab_atom_Å": 0.67, "the_last_copy_is_bonded": "C to 2 W; H to 1 W", "the_last_copy's_wavenumbers_cm-1": "269 359 424 497 626 779 1295 1315 1474 2843 3055 3115", "structure_Å": "C 0.48 6.11 1.93; C 5.97 6.11 1.93; C 9.05 2.15 2.12; C 3.56 2.15 2.13; C 3.15 4.57 2.89; C 8.65 4.56 2.89; C 6.13 9.09 2.38; C 0.63 9.09 2.38; C 6.33 3.02 1.69; C 0.83 3.01 1.69; C 8.81 7.37 1.65; C 3.32 7.37 1.65; C -2.19 10.35 1.91; C 3.30 10.35 1.92"}}, {"copies": 16, "per_nm²": 14.1, "each_further_copy_eV": {"rev-vdW-DF2": 1.55, "r²SCAN+rVV10": 1.71, "optB88-vdW": 1.85, "RPBE": 2.53, "range": "0.98 eV, 51% of their mean size (0.30 eV without RPBE)", "signs": "agree"}, "mean_of_all_copies_eV": {"rev-vdW-DF2": -1.31, "r²SCAN+rVV10": -1.23, "optB88-vdW": -1.19, "RPBE": -0.54}, "in_rev-vdW-DF2": {"copies_by_their_bonds": {"C to 1 W": 8, "C to 3 W; H to 1 W (×2)": 4, "C to 3 W; H to 1 W; H to 2 W": 4}, "bonds_to_the_slab_Å": {"C–W": "2.15 to 2.55", "H–W": "1.90 to 2.10"}, "to_the_nearest_other_copy_Å": "2.69 to 2.84", "mean_bader_charge_e": -0.46, "work_function_eV": 4.01, "largest_move_of_a_slab_atom_Å": 0.3, "the_last_copy_is_bonded": "C to 1 W", "the_last_copy's_wavenumbers_cm-1": "238 308 354 428 633 824 1200 1426 1435 2952 3030 3171", "structure_Å": "C -1.21 4.59 1.57; C 5.20 9.76 1.57; C 6.70 3.16 1.51; C 0.80 0.72 2.58; C 6.30 0.72 2.58; C 1.20 3.16 1.51; C 7.22 5.90 2.58; C 7.61 8.34 1.51; C 1.72 5.90 2.58; C -0.88 7.17 2.70; C 2.12 8.34 1.51; C 3.70 1.99 2.70; C -0.30 9.76 1.57; C 4.28 4.58 1.57; C 4.62 7.17 2.70; C 9.19 1.99 2.70"}}], "denser_layers": "With 17 copies PET-MAD's relaxations left no such layer: two copies came within bonding distance (32 starts). DFT didn't try that count. Beyond 14 in the cell further copies are unbound against CH3(g) in every method, so those rows are forced packings. A real layer may saturate well before that.", "unevenness": "In rev-vdW-DF2 these counts lie above patches of a thinner and a denser layer: 13 (0.41 eV a cell). Either the copies gather into islands, or the cell or the search missed a lower arrangement.", "lower_structures": ["In rev-vdW-DF2, with 16 in the cell, a start in which two copies came within bonding distance ended 6.41 eV a cell lower, so that layer is at best metastable."], "whether_the_methods_agree_on_further_copies": {"margin_eV": 0.05, "on_each_member's_sign": {"agree": 7, "disagree": 1, "too_close_to_tell": 1}, "on_each_pair's_order": {"agree": 35, "disagree": 0, "too_close_to_tell": 1}}, "run_times": ["a search for a fragment's layers with the learned potential PET-MAD (144 atoms): 5,017 s on 16 vCPUs (Intel Xeon).", "anneals by molecular dynamics, and relaxations with a learned potential, and not DFT, 9 runs (68 to 128 atoms): 74 to 164 s each on one shared H100.", "relaxations with a learned potential, and not DFT, 9 runs (68 to 128 atoms): 1 to 2 s each on one shared H100.", "rev-vdW-DF2 relaxation of a slab in our DFT code, 33 runs (64 to 128 atoms): 78 to 2,049 s each on 16 vCPUs (AMD EPYC, Intel Xeon).", "rev-vdW-DF2 single point on a slab in our DFT code, with a search for lower electronic states, 11 runs (64 to 128 atoms): 35 to 914 s each on 16 vCPUs (AMD EPYC, Intel Xeon).", "r²SCAN+rVV10 single point on a slab in our DFT code, with a search for lower electronic states, 10 runs (64 to 128 atoms): 111 to 499 s each on 16 vCPUs (AMD EPYC, Intel Xeon).", "optB88-vdW single point on a slab in our DFT code, with a search for lower electronic states, 10 runs (64 to 128 atoms): 44 to 156 s each on 16 vCPUs (AMD EPYC, Intel Xeon).", "RPBE single point on a slab in our DFT code, with a search for lower electronic states, 10 runs (64 to 128 atoms): 34 to 137 s each on 16 vCPUs (AMD EPYC, Intel Xeon).", "rev-vdW-DF2 force constants of an adsorbate by finite differences in our DFT code, 9 runs (68 to 128 atoms): 589 to 1,940 s each on 16 vCPUs (AMD EPYC, Intel Xeon)."]}